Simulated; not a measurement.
{"formula": "Cu2CoSnS4", "space_group": "I-42m", "property": "relaxed structure and formation energy", "method": {"name": "r²SCAN", "program": "dft", "known_error": "On compounds other than oxides and halides in our tests, it missed measured formation enthalpies by 0.06 eV per atom and volumes by 1.6% on average. Its competing phases and elements may have used any of our builds. Put on one zero, their energies agreed within 0.13 meV per atom in nine of ten, but about one magnetic run in fifty ended in another state."}, "notes": ["A learned potential took the relaxation's first steps, and DFT finished it. No distortion of lower symmetry was looked for, except any that an order of spins or orbitals brings, so the crystal may be unstable against one.", "The values with spin–orbit coupling rest on a further run, with no atom moved and the spins started along c. All the others leave it out.", "The hull is built from a list of measured and predicted phases of these elements, in the same method. Most of those were relaxed by a learned potential and then loosely by DFT, which in a few left the potential's cell as it was.", "In our tests the cohesive energies of 22 transition metals missed by 0.4 eV per atom on average, and a compound carries its elements' errors in proportion.", "Our list of phases has no other structure of this formula, so none was compared.", "Its gap is called direct or indirect in the zone of the magnetic cell, which is twice as large as the crystal's primitive cell and folds its bands.", "r²SCAN can choose the wrong magnetic order, or give one to a crystal that really has none."], "caution": "Some of these results are doubtful; see the notes after them.", "values": {"formation_energy_eV_per_atom": -0.467, "energy_above_hull_meV_per_atom": 0, "cohesive_energy_eV_per_atom": 3.92, "band_gap_eV": 0.69, "gap_is_direct": false, "least_direct_gap_eV": 0.78, "density_g_per_cm3": 4.63, "volume_Å3_per_atom": 19.39, "magnetic_order": "antiferromagnetic", "kind_of_order_is_decided_in_this_method": true, "net_moment_μB_per_formula_unit": 0.0, "formation_energy_with_spin_orbit_eV_per_atom": -0.465, "band_gap_with_spin_orbit_eV": 0.69, "dimensions_of_bonding": 3, "is_polar": false, "nearest_neighbours_Å": {"Co–S": 2.29, "Cu–S": 2.29, "Sn–S": 2.45}, "neighbours": {"Cu": "4 S at 2.29 Å [CuS₄ tetrahedron]", "Co": "4 S at 2.29 Å [CoS₄ tetrahedron, angles 104 to 112°]", "Sn": "4 S at 2.45 Å [SnS₄ tetrahedron]", "S": "1 Co at 2.29 Å, 2 Cu at 2.29 Å and 1 Sn at 2.45 Å"}, "shortest_distances_of_other_pairs_Å": {"Cu–Co": 3.8, "Cu–Sn": 3.8, "Cu–Cu": 3.81, "Co–Sn": 3.81}, "lowest_mixture_of_other_formulas": [{"formula": "Cu3SnS4", "space_group": "I-42m", "share_of_atoms": 0.667, "formation_energy_eV_per_atom": -0.435, "structure_is_from": "Alexandria"}, {"formula": "CoS", "space_group": "F-43m", "share_of_atoms": 0.25, "formation_energy_eV_per_atom": -0.51, "structure_is_from": "our own calculations"}, {"formula": "SnS", "space_group": "Pnma", "share_of_atoms": 0.083, "formation_energy_eV_per_atom": -0.488, "structure_is_from": "the Materials Project"}], "energy_above_that_mixture_meV_per_atom": -8}, "measured": ["Measured at an unlisted temperature: a = 5.396 Å and c = 10.789 Å (Gulay et al., Journal of Alloys and Compounds 377, 306, 2004; COD 1533607). The relaxed volume is 1.2% smaller. In the measured cell, the relaxed fractional coordinates put every atom within 0.05 Å of its measured place.", "The measured thermal conductivity of the lattice is 4.2 W/(m K), at 298 K, from the thermal diffusivity, on a polycrystal (Parashchuk et al., Chemistry of Materials, 2023).", "Measured: density 4.56 g/cm³ (tetragonal, calculated from lattice parameters, X-ray).", "Measured: density 4.577 g/cm³ (tetragonal, calculated from lattice parameters, X-ray).", "Measured: volume 19.63 Å³/atom (diffraction)."], "structure": {"cell": {"a": 5.382, "c": 10.712}, "sites": [["Cu", "4d", 0, 0.5, 0.25], ["Co", "2a", 0, 0, 0], ["Sn", "2b", 0, 0, 0.5], ["S", "8i", 0.2369, 0.2369, 0.1315]], "relaxed_in": "r²SCAN", "before_relaxation": {"source": "a measured one from the Crystallography Open Database", "space_group": "I-42m", "cell": {"a": 5.396, "c": 10.789}, "sites": [["Cu", "4d", 0, 0.5, 0.25], ["Co", "2a", 0, 0, 0], ["Sn", "2b", 0, 0, 0.5], ["S", "8i", 0.2421, 0.2421, 0.1332]]}}, "notes_on_the_results": {"notes": ["Through its 4 S, Cu shares corners with 4 Cu (Cu–S–Cu 112°), 4 Co and 4 Sn. Through its 4 S, Co shares corners with 8 Cu and 4 Sn. Through its 4 S, Sn shares corners with 8 Cu and 4 Co.", "The formation energy is relative to fcc Cu, ferromagnetic fcc Co (lower in r²SCAN than its usual form), grey Sn and orthorhombic S₈.", "The relaxed crystal is itself among the listed phases, one from the Materials Project, and the Materials Project or the COD lists a sample in its space group.", "Without a U, the gap in r²SCAN of a compound with moments on an open d shell can be several times too narrow."]}, "run_times": {"relaxation_and_ground_state": ["r²SCAN single point, 9 runs: from 6 s (8 atoms, 147 k-points, light settings) to 21 s (16 atoms, 64 k-points, spin-polarised, light settings) on 4 vCPUs (AMD EPYC), summing to 1.9 min.", "r²SCAN single point, 2 runs (16 atoms, spin-polarised): 15 s (128 k-points) and 22 s (64 k-points, light settings) on 16 vCPUs.", "r²SCAN relaxation (8 atoms, 147 k-points, spin-polarised, 5 steps): 21 s on 4 vCPUs (AMD EPYC).", "r²SCAN single point with band energies, 3 runs (16 atoms, spin-polarised): from 15 s (60 k-points, bands at 10 k-points) to 54 s (128 k-points, bands at 143 k-points) on 16 vCPUs (AMD EPYC), summing to 94 s.", "r²SCAN+SOC single point with band energies (16 atoms, 60 k-points, bands at 10 k-points): 97 s on 16 vCPUs (AMD EPYC).", "Together these used 70 vCPU-minutes."]}}